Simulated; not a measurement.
{"formula": "Pt2MnGa", "space_group": "P4/mmm", "property": "Bader charges", "method": {"name": "r²SCAN, with Bader's analysis of the density", "program": "our DFT code", "known_error": "In our tests on over 100 crystals, our DFT code's and VASP's mean charges of an element differed by 0.01 e in the median, and by about 0.3 e at most, in perchlorates, where our DFT code's match a calculation with all the electrons."}, "notes": ["A Bader charge is not an oxidation state: in a salt it's usually smaller, and in an alloy it also counts how the atoms share the space.", "Our own script averages the atoms' charges, and gives any maximum of the density on a bond between two like atoms of a non-metal or metalloid to those atoms.", "Electrons between the atoms, as in an electride, count as an atom's unless the density has a maximum there.", "The values leave out spin–orbit coupling.", "The remaining notes are on the crystal's structure and ground state.", "r²SCAN can give a metal moments that are too large, or that the real one lacks, and can choose the wrong order."], "values": {"mean_charges_e": {"Pt": -0.87, "Mn": 1.01, "Ga": 0.73}, "mean_basin_volumes_Å3": {"Pt": 18.8, "Mn": 9.9, "Ga": 11.2}}, "structure": {"cell": {"a": 4.013, "c": 3.647}, "sites": [["Pt", "2e", 0, 0.5, 0.5], ["Mn", "1a", 0, 0, 0], ["Ga", "1c", 0.5, 0.5, 0]], "relaxed_in": "r²SCAN", "starting_structure": "a calculated one from the Open Quantum Materials Database"}, "ground_state": {"method": "r²SCAN", "program": "our DFT code", "energy_above_hull_meV_per_atom": 21, "magnetic_order": "antiferromagnetic"}, "run_times": {"this_property": ["Our DFT code, r²SCAN single point with Bader charges (8 atoms, 720 k-points, spin-polarised): 52 s on 4 vCPUs (Intel Xeon)."]}}